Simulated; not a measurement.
{"formula": "Na2Mn2SiSe6", "space_group": "C2/m", "property": "magnetic ground state among collinear orders", "method": {"name": "r²SCAN", "program": "dft", "known_error": "On metals of V to Ni other than oxides and halides in our tests, it told rightly whether a magnet has a net moment or is an antiferromagnet in 82 of 96, made strong magnets' net moments 14% too large on average, and gave moments to 13 of 22 that have no magnetic order. Its competing phases and elements may have used any of our builds. Put on one zero, their energies agreed within 0.13 meV per atom in nine of ten, but about one magnetic run in fifty ended in another state."}, "notes": ["The moments are spins alone, and a site's is that within a sphere whose radius is about 0.4 of its atom's shortest bond.", "A label such as Se1 counts that element's sites, in the structure's order.", "The polarisation is averaged over about 0.1 eV.", "Without a U, r²SCAN can turn an insulating sulfide or selenide with moments into a metal, as r²SCAN did GaV₄S₈ in our tests, though most such metals had no gap in HSE06 either.", "r²SCAN can give a metal moments that are too large, or that the real one lacks, and can choose the wrong order."], "caution": "Some of these results are doubtful; see the notes after them.", "values": {"magnetic_order": "ferromagnetic", "kind_of_order_is_decided_in_this_method": false, "net_moment_μB_per_formula_unit": 8.0, "magnetisation_T": 0.38, "site_moments_μB": {"Mn": 3.95, "Si": 0.04, "Se1": -0.06, "Se2": -0.06}, "spin_polarisation_at_fermi_level_percent": 100, "whole_band_gap_of_the_insulating_spin_eV": 1.17, "list_of_orders": [{"order": "parallel spins", "energy_meV_per_magnetic_atom": 0}, {"order": "spins opposed in none of the Mn–Mn pairs at 3.66 Å, half at 7.34 Å and 1/4 at 7.40 Å", "energy_meV_per_magnetic_atom": 1.3}, {"order": "spins opposed in none of the Mn–Mn pairs at 3.66 Å, all at 7.34 Å and half at 7.40 Å", "energy_meV_per_magnetic_atom": 2.9}, {"order": "spins opposed in all of the Mn–Mn pairs at 3.66 Å, all at 7.34 Å and none at 7.40 Å", "energy_meV_per_magnetic_atom": 16.3}]}, "structure": {"cell": {"a": 6.397, "b": 11.007, "c": 7.395, "beta": 107.53}, "sites": [["Na", "4g", 0, 0.1701, 0], ["Mn", "4h", 0, 0.3311, 0.5], ["Si", "2c", 0, 0, 0.5], ["Se", "4i", 0.2462, 0, 0.3039], ["Se", "8j", 0.2266, 0.1582, 0.7022]], "relaxed_in": "r²SCAN", "starting_structure": "a calculated one from the Alexandria database"}, "ground_state": {"method": "r²SCAN", "program": "dft", "energy_above_hull_meV_per_atom": 71}, "notes_on_the_results": {"notes": ["By their coarse meshes of k-points, the list's energies can be several meV off.", "The magnetic order is undecided, since the lowest states are too close to rank with confidence. One of them has opposed spins and no net moment, and the values are for another.", "This is the lowest state found from 13 collinear starts. The list's distances and energies, per Mn, are from rougher runs with fewer k-points, on the structure relaxed from parallel spins. With the full k-points, and relaxed only where that promised a gain, the best other state of short period (spins opposed in none of the pairs at 3.66 Å, all at 7.34 Å and half at 7.40 Å) lies 2.7 meV per Mn higher. An order that turns over less often, as with two layers up and two down, or unevenly, as with one spin in four, lies closer to parallel spins, at +1.4 meV per Mn with the full k-points, but isn't counted as the best other state. The list leaves out further states, from +16.4 up.", "It is a half-metal, with its gap in the minority spin."]}}